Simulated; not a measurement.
{"formula": "PuS2O9", "space_group": "P-1", "property": "effective masses", "method": {"name": "r²SCAN without spin–orbit coupling or phonons, as the bare bands' conductivity masses, averaged over each edge's carriers at 300 K", "program": "The DFT code and BoltzTraP2 26.3.1"}, "notes": ["A carrier's mass is the harmonic mean over directions.", "The distance to the next band is the least at one k-point, among the states within 0.1 eV of the edge.", "The moments are held in their order, which a real crystal may have lost at 300 K. Another order, even of nearly the same energy, can halve or double a heavy mass.", "Values are capped at 50 mₑ. A heavier mass is only rough, and the interpolation's noise can make it far too light.", "In reality an actinide's 5f bands are much changed by spin–orbit coupling and by correlation, which are left out, so the figures for any edge that is made of them are only a rough guide.", "Coordinates of k are in the reciprocal axes of the conventional cell.", "The remaining notes are on the crystal's structure and ground state.", "A partly filled 5f shell has several states in r²SCAN, and a calculation can end in one that is up to 0.1 eV per atom above the lowest, with another gap and another ranking of the magnetic orders.", "r²SCAN puts the filled 5f levels of plutonium too high and the empty ones too low, so the real gap may be much wider than r²SCAN's, as it was by 1.5 to 2 eV in our tests of three dioxides.", "r²SCAN can choose the wrong magnetic order, or give one to a crystal that really has none."], "caution": "Some of these results are doubtful; see the notes after them.", "structure": {"cell": {"a": 6.513, "b": 6.852, "c": 7.986, "alpha": 87.35, "beta": 78.83, "gamma": 75.33}, "sites": [["Pu", "2i", 0.2031, 0.1998, 0.2533], ["S", "2i", 0.0193, 0.7485, 0.1497], ["S", "2i", 0.3952, 0.2585, 0.6454], ["O", "2i", 0.032, 0.7944, 0.6027], ["O", "2i", 0.0169, 0.2899, 0.0176], ["O", "2i", 0.0967, 0.5656, 0.2417], ["O", "2i", 0.1466, 0.8941, 0.1451], ["O", "2i", 0.2091, 0.1362, 0.7395], ["O", "2i", 0.333, 0.3214, 0.4818], ["O", "2i", 0.386, 0.4169, 0.7572], ["O", "2i", 0.4129, 0.9087, 0.3757], ["O", "2i", 0.4383, 0.1936, 0.1099]], "relaxed_in": "r²SCAN", "starting_structure": "a guess, made by putting other elements into another crystal's structure, and relaxing or resizing it with learned potentials"}, "values": {"electron_mass_mₑ": "over 50", "electron_masses_by_direction_mₑ": {"along b": "over 50", "at 19° from [101]": "over 50", "at 8° from [10−1]": "over 50"}, "electron_density_of_states_mass_mₑ": 26, "effective_density_of_conduction_states_at_300_K_per_cm3": 3.4e+21, "conduction_bottom_at": "zone-boundary point k = (0, 0, 0.5)", "distance_to_the_next_conduction_band_of_its_spin_eV": 0.08, "hole_mass_mₑ": 32, "hole_masses_by_direction_mₑ": {"at 5° from [1−11]": 15, "at 22° from [011]": "over 50", "at 21° from [10−1]": "over 50"}, "hole_density_of_states_mass_mₑ": 15, "effective_density_of_valence_states_at_300_K_per_cm3": 1.4e+21, "valence_top_at": "Γ", "distance_to_the_next_valence_band_of_its_spin_eV": 0.07}, "ground_state": {"method": "r²SCAN", "program": "dft", "energy_above_hull_meV_per_atom": 0, "magnetic_order": "antiferromagnetic", "kind_of_order_is_decided_in_this_method": false}, "notes_on_the_results": {"notes": ["The conduction band comes within 0.02 eV of its bottom at Γ too.", "Electrons, whose edge lies at the zone-boundary point k = (0, 0, 0.5): 53 mₑ along b, 1100 at 19° from [101] and 4700 at 8° from [10−1], with a harmonic mean of 150. Their band comes within 0.02 eV of that edge at Γ, where the gap counts as direct. Their density-of-states mass, with all bands and valleys, is 26.4 mₑ. At the edge's own wavevector, the next band of its spin lies 0.11 eV higher. Among the states within 0.1 eV of the edge, that vertical distance falls to about 0.08 eV.", "Holes, whose edge lies at Γ: 14.7 mₑ at 5° from [1−11], 62 at 22° from [011] and 120 at 21° from [10−1], with a harmonic mean of 32.4. Their density-of-states mass, with all bands and valleys, is 14.7 mₑ. At the edge's own wavevector, the next band of its spin lies 0.12 eV lower. Among the states within 0.1 eV of the edge, that vertical distance falls to about 0.07 eV.", "The gap of these bands, 1.80 eV, is well under HSE06's, 3.38, so their edges may be other states than the real ones, or have other shapes.", "The remaining notes are on the crystal's structure and ground state.", "The ground state's moments on plutonium are the spins alone, without the orbital moments that spin–orbit coupling brings. The real moments on plutonium, and their order, may be quite different, or they may vanish.", "The magnetic order is undecided, since the lowest states are too close to rank with confidence."], "on_the_method": {"known_error": "We have no test on magnets or on bands as narrow as its electrons' and holes', whose masses depend strongly on the functional, and whose real carriers often hop as small polarons."}}, "run_times": {"this_property": ["r²SCAN single point with band energies, 5 runs (24 atoms, 120 k-points, spin-polarised): from 84 s (bands at 1 k-point) to 7.0 min (bands at 320 k-points) on 16 vCPUs, summing to 17 min.", "BoltzTraP2, band interpolation and Boltzmann transport (24 atoms, 20 bands, 149 irreducible k-points): 8 s on 4 vCPUs (Intel Xeon).", "Together these used 4.5 vCPU-hours."]}}